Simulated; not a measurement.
{"title": "Dissociative adsorption, on bare Rh(111): GeH₄ dissociates at its bond to H", "sort": "dissociative adsorption", "process": "Steps of this sort occur in chemical vapour and atomic layer deposition. These molecules and this surface are one of many combinations that were calculated for comparison, and need not be a working process.", "equation": "GeH₄ → GeH₃* + H*", "notation": "A star marks what is bound to the surface.", "surface": "bare Rh(111)", "molecules": ["GeH₄, germane"], "series": [{"series": "on several surfaces: GeH₄ dissociates at its bond to H", "what_changes": "the surface", "here": "bare Rh(111)"}, {"series": "on bare Rh(111): MH₄ dissociates at its bond to H", "what_changes": "the central atom M", "here": "Ge"}], "method": {"slab": "The slab was cut from the bulk crystal, with 4 atomic layers. The lowest 2 are held at the bulk's places. The cell has r²SCAN+rVV10's own lattice constants. For this record DFT relaxed all but the 32 held atoms of the slab's 64 (Rh₆₄), in a periodic cell of 10.71 by 10.71 Å at 120° (0.99 nm²) that is 25 Å high.", "dft": "Plane-wave PAW DFT in our DFT code, with a cutoff of 510 eV (around which the plane waves fade out), a 3×3 mesh of k-points centred on Γ, Gaussian smearing of 0.2 eV and a dipole correction. Each gas is one molecule in a box, at the same cutoff. Structures were converged on r²SCAN+rVV10's own forces, to 0.03 eV/Å unless a doubt says otherwise, by our optimiser, in which a learned potential only chooses the next point. Each energy is then a single point with a search for lower electronic states, magnetic ones included. That search keeps the metal's magnetic order. The values in rev-vdW-DF2 and RPBE are such single points on r²SCAN+rVV10's structures, and not those methods' own minima or saddles. RPBE has no dispersion term, so can put a state that dispersion binds, as it does a large adsorbed molecule, far too high.", "search": "Paths were searched with the potential PET-MAD (PET-MAD-S 1.6, learned from r²SCAN without spin), with D3(BJ) added. From 6 choices of reacting atoms it relaxed 160 poses with the bonds half made, tried to climb from 13 of them to saddles, and drove the bonds from 20 other starts, and found 20 paths, repeats included. The choices were of these sorts: over one Rh atom; with the molecule's Ge brought to a Rh atom bonded to nine Rh, and its H to a Rh atom bonded to nine Rh; with only the ligand brought to a Rh atom bonded to nine Rh. A second learned potential made 73 further searches for saddles and relaxed 200 poses of the adsorbed gas. One of the lowest paths was then tried in DFT. A lower path, or another reaction altogether, may exist. Any barrier between the gas and the path's start wasn't searched for in DFT.", "zero_point_terms": "They are harmonic, from the vibrations of 6 atoms at and around the reacting bonds, with all the others held. Each is for r²SCAN+rVV10's own states, and needn't suit a method whose value is between others."}, "known_errors": ["This sort of step missed our check against measurements. Against 10 barriers from the gas to the dissociation of H₂, CH₄ and NH₃ on elemental metals, derived from experiments, r²SCAN+rVV10 was off by 0.34 eV on average (55% of their mean size), and too low in 9. Of 24 differences over 0.3 eV between those cases, r²SCAN+rVV10 had the right sign in 24, and was off by 0.26 eV (35%) on average. Most of the references are for a rigid face, where ours relaxes. That of H₂ on Ru is on the way in from the gas, where ours is a later saddle. No precursor was checked.", "In 97 random steps of this kind, searched with one potential, a second search with twice the tries found a path more than 0.1 eV lower, or one with no barrier, in 16, where barriers averaged 0.9 eV. Three slower ones hadn't ended, and neither search can find a mechanism that wasn't among its routes.", "On our structures, mostly of non-metals, VASP's single points repeated 133 of r²SCAN+rVV10's barriers to 0.008 eV on average (1% of their mean size), and 159 reaction energies to 0.012 eV (1%). A finer k-mesh moved such values by under 0.01 eV on average (under 1%), and by 0.17 eV at most.", "Energies are electronic ones, extrapolated to no smearing, with no zero-point, thermal or entropy terms and no spin–orbit coupling. They hold for this slab and coverage, and the slab's size wasn't varied for this case."], "doubts": ["Some of these results are doubtful; see the notes after them."], "reacting_bonds": {"site_and_mechanism": "over one Rh atom", "bonds_to_break": ["Ge65–H66"], "pairs_that_the_search_drew_together": ["Ge65–Rh55", "H66–Rh55"]}, "outcome": "No barrier was found along this path. DFT followed it downhill to the reacted state. It starts 0.25 eV below the reactants apart, with the gas's nearest atom 3.0 Å from one of the surface's.", "values": [{"quantity": "barrier from the path's start to its end", "definition": "No saddle was found, in r²SCAN+rVV10. The other methods didn't test that.", "eV": {"r²SCAN+rVV10": 0.0}}, {"quantity": "reaction energy, with further reactions", "definition": "The energy of the path's end less that of the reactants apart. It's negative where the step releases energy. The product is the minimum in which this path ends, and may not be the lowest. It isn't that of the equation as written, since other bonds have changed too (in the path's end, Rh57–H68, Rh58–H69, Rh59–Ge65, Rh59–H69, Rh60–Ge65, Rh60–H68, Rh61–H68 and Rh63–H69 formed, and Ge65–H68 and Ge65–H69 parted).", "eV": {"r²SCAN+rVV10": -3.99, "rev-vdW-DF2": -3.55, "RPBE": -2.59}, "agreement": "The slab's 2 methods with dispersion agree on the sign, and span 0.44 eV, or 11% of r²SCAN+rVV10's value. RPBE, without dispersion, has the same sign as r²SCAN+rVV10.", "zero_point_term_to_add_eV": {"r²SCAN+rVV10": -0.1}}], "notes": ["In rev-vdW-DF2 the atoms' moments differ much from r²SCAN+rVV10's in the surface before the step and the path's end.", "In RPBE the atoms' moments differ much from r²SCAN+rVV10's in the surface before the step and the path's end."], "states": {"about": "All of these are r²SCAN+rVV10's, unless a key names another method. An atom's number is its place in the cell, and a bonded neighbour is any atom within about 1.3 times the sum of the covalent radii, which at a saddle can be a mere contact. Energies count from the surface before the step, with any arriving gas far away. Stiff vibrations are the harmonic ones above 1300 cm⁻¹, of the atoms around the reacting bonds alone. Atoms' moments are Hirshfeld's. Where a molecule has no bound empty level, its LUMO is a state of its box. A d band's centre is taken from 10 eV below the Fermi level to 5 eV above. The dipole is the whole cell's, and is positive where its positive end is on top.", "in_order": [{"state": "the surface before the step", "is": "a minimum", "bonded_neighbours_Å": {"Rh55": "9 Rh at 2.66 to 2.68"}, "bader_charges_e": {"Rh55": -0.05}, "moments_muB": {"cell": 0.5, "Rh55": -0.46}, "work_function_eV": 5.22, "d_band_centres_from_the_fermi_level_eV": {"Rh55": -1.95}, "cell's_moment_by_method_muB": {"r²SCAN+rVV10": 0.5, "rev-vdW-DF2": 0.0, "RPBE": 0.0}, "dipole_e_Å": 0.01}, {"state": "the arriving gas", "is": "a molecule of GeH₄", "lengths_Å": {"Ge65–H66": 1.52}, "stiff_vibrations_per_cm": [2165, 2174, 2175, 2175], "bonded_neighbours_Å": {"Ge65": "H67 1.52, H69 1.52, H68 1.52, H66 1.52", "H66": "Ge65 1.52"}, "bader_charges_e": {"Ge65": 1.32, "H66": -0.33}, "homo_lumo_gap_eV": {"r²SCAN+rVV10": 8.5}}, {"state": "the path's start", "is": "no minimum, but the point from which DFT's free relaxation began, as the potential's search placed it", "energy_eV": -0.25, "lengths_Å": {"Ge65–H66": 1.53, "Ge65–Rh55": 4.13, "H66–Rh55": 2.96}}, {"state": "the path's end", "is": "a minimum", "energy_eV": -3.99, "lengths_Å": {"Ge65–H66": 3.19, "Ge65–Rh55": 2.37, "H66–Rh55": 1.77}, "stiff_vibrations_per_cm": [2055], "bonded_neighbours_Å": {"Rh55": "H66 1.77, Ge65 2.37, 9 Rh at 2.68 to 2.75", "Ge65": "H67 1.53, Rh60 2.37, Rh59 2.37, Rh55 2.37", "H66": "Rh55 1.77, Rh50 1.89, Rh51 1.89"}, "bader_charges_e": {"Rh55": -0.12, "Ge65": 0.72, "H66": -0.18, "sum over the atoms from the gas": -0.08}, "moments_muB": {"cell": 1.06, "Rh55": -0.16, "Ge65": 0.02, "H66": 0.0}, "work_function_eV": 4.93, "dipole_e_Å": 0.17, "other_bonds_since_the_reactants": "Rh50–H66, Rh51–H66, Rh57–H68, Rh58–H69, Rh59–Ge65, Rh59–H69, Rh60–Ge65, Rh60–H68 and 2 more formed, and Ge65–H68 and Ge65–H69 parted"}]}, "structures": {"about": "Positions in Å of the reacting groups and the atoms that hold them, with the vacuum along +z. The slab is periodic in its plane, so two bonded atoms may be printed a cell apart. The minima and saddles are r²SCAN+rVV10's.", "the path's start": "Rh50 4.02 -0.78 12.50; Rh51 2.67 1.55 12.50; Rh55 5.35 1.54 12.52; Rh57 5.36 6.19 12.50; Rh58 9.37 -0.77 12.50; Rh59 8.03 1.55 12.50; Rh60 6.69 3.87 12.50; Rh61 8.03 6.18 12.50; Rh63 10.71 1.55 12.50; Ge65 5.57 1.72 16.65; H66 4.77 1.28 15.42; H67 5.75 0.52 17.57; H68 4.81 2.82 17.38; H69 6.93 2.23 16.20", "the path's end": "Rh50 4.01 -0.81 12.52; Rh51 2.65 1.56 12.52; Rh55 5.32 1.53 12.59; Rh57 5.33 6.21 12.52; Rh58 9.38 -0.81 12.52; Rh59 8.07 1.53 12.59; Rh60 6.70 3.91 12.59; Rh61 8.06 6.21 12.52; Rh63 10.75 1.56 12.52; Ge65 6.70 2.32 14.35; H66 4.03 0.78 13.54; H67 6.69 2.32 15.88; H68 6.70 5.40 13.54; H69 9.37 0.78 13.54"}, "notes_on_the_results": {"doubts": ["In r²SCAN+rVV10 this slab is slightly lower with weak magnetic moments, which are probably an artefact of the functional.", "By the path's end, Rh57–H68, Rh58–H69, Rh59–Ge65, Rh59–H69, Rh60–Ge65, Rh60–H68, Rh61–H68 and Rh63–H69 formed, and Ge65–H68 and Ge65–H69 parted too. The equation doesn't show that, and the energies include it."]}, "run_times": ["search for the step's paths with the learned potential PET-MAD and D3(BJ) (69 atoms): 1,043 s on 16 vCPUs (AMD EPYC).", "first guesses at the step's saddles with the learned potential PET-MAD and D3(BJ) (69 atoms): 455 s on 16 vCPUs (AMD EPYC).", "searches for saddles and their ends with a learned potential, and not DFT, 2 runs (69 atoms): 8 to 12 s each on one shared H100.", "relaxations with a learned potential, and not DFT, 2 runs (69 atoms): 37 to 40 s each on one shared H100.", "checks of the proposed structures with the learned potential PET-MAD and D3(BJ) (69 atoms): 48 s on 8 vCPUs (AMD EPYC).", "r²SCAN+rVV10 relaxation in our DFT code, with the learned potential PET-MAD choosing the steps, 2 runs (64 atoms): 170 to 716 s each on 16 vCPUs (AMD EPYC, Intel Xeon).", "r²SCAN+rVV10 single point in our DFT code, with a search for lower electronic states, 4 runs (64 to 69 atoms): 416 to 2,194 s each on 16 vCPUs (AMD EPYC, Intel Xeon).", "r²SCAN+rVV10 relaxation of a molecule in our DFT code, with the learned potential PET-MAD choosing the steps (5 atoms): 17 s on 8 vCPUs (AMD EPYC).", "r²SCAN+rVV10 single point of a molecule in our DFT code, with a search for lower electronic states (5 atoms): 27 s on 8 vCPUs (AMD EPYC).", "r²SCAN+rVV10 search for saddles and their ends in our DFT code, with the learned potential PET-MAD choosing the steps (69 atoms): 6,228 s on 16 vCPUs (AMD EPYC 9755).", "search for the lowest product with the learned potential PET-MAD and D3(BJ) (69 atoms): 345 s on 16 vCPUs (AMD EPYC).", "rev-vdW-DF2 single point of a molecule in our DFT code, with a search for lower electronic states (5 atoms): 29 s on 8 vCPUs (AMD EPYC 9755).", "RPBE single point of a molecule in our DFT code, with a search for lower electronic states (5 atoms): 15 s on 8 vCPUs (AMD EPYC 9755).", "rev-vdW-DF2 single point in our DFT code, with a search for lower electronic states, 2 runs (64 to 69 atoms): 252 to 264 s each on 16 vCPUs (AMD EPYC, Intel Xeon).", "RPBE single point in our DFT code, with a search for lower electronic states, 2 runs (64 to 69 atoms): 229 to 359 s each on 16 vCPUs (AMD EPYC, Intel Xeon).", "r²SCAN+rVV10 force constants by finite differences in our DFT code, 2 runs (64 to 69 atoms): 913 to 2,152 s each on 16 vCPUs (AMD EPYC).", "r²SCAN+rVV10 force constants by finite differences in our DFT code (5 atoms): 134 s on 8 vCPUs (AMD EPYC 9755)."]}